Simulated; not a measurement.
{"formula": "Sr3Cu4Al2", "space_group": "C2/m", "property": "relaxed structure and formation energy", "method": {"name": "r²SCAN", "program": "dft", "known_error": "On alloys and other crystals with few anions or none in our tests, it missed measured formation enthalpies by 0.05 eV per atom and volumes by 1.5% on average. Its competing phases and elements may have used any of our builds. Put on one zero, their energies agreed within 0.13 meV per atom in nine of ten, but about one magnetic run in fifty ended in another state."}, "notes": ["The hull is built from a list of measured and predicted phases of these elements, in the same method. Most of those were relaxed by a learned potential and then loosely by DFT, which in a few left the potential's cell as it was.", "In our tests the cohesive energies of 22 transition metals missed by 0.4 eV per atom on average, and a compound carries its elements' errors in proportion.", "The states at the Fermi level are averaged over about 0.1 eV.", "A label such as Sr1 counts that element's sites, in the structure's order.", "The formation energy is relative to fcc Sr (ferromagnetic in r²SCAN, unlike the real metal; the moments lower that metal by about 8 meV per Sr atom), fcc Cu and fcc Al.", "Our list of phases has no other structure of this formula, so none was compared."], "structure": {"cell": {"a": 11.249, "b": 4.343, "c": 8.587, "beta": 101.8}, "sites": [["Sr", "2a", 0, 0, 0], ["Sr", "4i", 0.3772, 0, 0.6159], ["Cu", "4i", 0.0917, 0, 0.6521], ["Cu", "4i", 0.249, 0, 0.9192], ["Al", "4i", 0.3243, 0, 0.2096]], "relaxed_in": "r²SCAN", "before_relaxation": {"source": "a calculated one from the Alexandria database", "space_group": "C2/m", "cell": {"a": 11.259, "b": 4.376, "c": 8.643, "beta": 102.54}, "sites": [["Sr", "2a", 0, 0, 0], ["Sr", "4i", 0.3762, 0, 0.6174], ["Cu", "4i", 0.0878, 0, 0.6444], ["Cu", "4i", 0.2516, 0, 0.9185], ["Al", "4i", 0.3226, 0, 0.213]]}}, "values": {"formation_energy_eV_per_atom": -0.195, "energy_above_hull_meV_per_atom": 35, "cohesive_energy_eV_per_atom": 3.32, "band_gap_eV": 0.0, "states_at_fermi_level_per_eV_per_atom": 0.47, "unenhanced_sommerfeld_coefficient_mJ_per_K2_per_mol_of_atoms": 1.11, "density_g_per_cm3": 4.62, "volume_Å3_per_atom": 22.81, "magnetic_order": "none", "dimensions_of_bonding": 3, "is_polar": false, "nearest_neighbours_Å": {"Cu–Al": 2.46, "Sr–Cu": 3.02}, "neighbours": {"Sr1": "8 Cu (2 at 3.02, 2 at 3.35 and 4 at 3.52 Å), 6 Al (4 at 3.65 and 2 at 3.72 Å) and 4 Sr at 3.95 Å", "Sr2": "6 Cu at 3.21 to 3.29 Å, 4 Al (1 at 3.39, 1 at 3.42 and 2 at 3.67 Å) and 5 Sr (1 at 3.72, 2 at 3.81 and 2 at 3.95 Å)", "Cu1": "2 Al at 2.56 Å, 2 Cu at 2.59 and 2.98 Å and 6 Sr at 3.21 to 3.35 Å", "Cu2": "3 Al (1 at 2.46 and 2 at 2.50 Å), 3 Cu (2 at 2.57 and 1 at 2.59 Å) and 4 Sr (1 at 3.02, 1 at 3.22 and 2 at 3.52 Å)", "Al": "5 Cu (1 at 2.46, 2 at 2.50 and 2 at 2.56 Å) and 7 Sr at 3.39 to 3.72 Å"}, "lowest_mixture_of_other_formulas": [{"formula": "SrCu2Al", "space_group": "R-3m", "share_of_atoms": 0.889, "formation_energy_eV_per_atom": -0.258, "structure_is_by_analogy": true}, {"formula": "Sr", "share_of_atoms": 0.111}], "energy_above_that_mixture_meV_per_atom": 35}, "notes_on_the_results": {"notes": ["DFT reaches this structure both by itself and after a learned potential has taken the relaxation's first steps. No distortion of lower symmetry was looked for, except any that an order of spins or orbitals brings, so the crystal may be unstable against one.", "The relaxed crystal is itself among the listed phases, one from Alexandria.", "No lower state came from starting with parallel or opposed spins."]}, "run_times": {"relaxation_and_ground_state": ["The learned potential PET-MAD, first guess at the structure, which DFT may not use (9 atoms): 12 s on 4 vCPUs (AMD EPYC).", "r²SCAN single point, 5 runs (9 atoms): from 14 s (192 k-points, light settings) to 20 s (48 k-points, spin-polarised) on 4 vCPUs (AMD EPYC), summing to 84 s.", "r²SCAN single point, 9 runs: from 10 s (9 atoms, 192 k-points, spin-polarised, light settings) to 19 s (18 atoms, 96 k-points, spin-polarised, light settings) on 16 vCPUs (AMD EPYC), summing to 2.1 min.", "r²SCAN relaxation, 2 runs (9 atoms, 200 k-points, 6 steps): 14 to 15 s each on 16 vCPUs (AMD EPYC).", "r²SCAN relaxation (9 atoms, 72 k-points, 6 steps): 21 s on 4 vCPUs (AMD EPYC).", "r²SCAN single point with band energies (9 atoms, 225 k-points, bands at 347 k-points): 23 s on 16 vCPUs (AMD EPYC).", "Together these used 55 vCPU-minutes."]}}